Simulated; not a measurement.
{"formula": "BaSr5Zn6", "space_group": "Cmmm", "property": "relaxed structure and formation energy", "method": {"name": "r²SCAN", "program": "dft", "known_error": "On alloys and other crystals with few anions or none in our tests, it missed measured formation enthalpies by 0.05 eV per atom and volumes by 1.5% on average. Its competing phases and elements may have used any of our builds. Put on one zero, their energies agreed within 0.13 meV per atom in nine of ten, but about one magnetic run in fifty ended in another state."}, "notes": ["A learned potential took the relaxation's first steps, and DFT finished it. No distortion of lower symmetry was looked for, except any that an order of spins or orbitals brings, so the crystal may be unstable against one.", "The hull is built from a list of measured and predicted phases of these elements, in the same method. Most of those were relaxed by a learned potential and then loosely by DFT, which in a few left the potential's cell as it was.", "The states at the Fermi level are averaged over about 0.1 eV.", "A label such as Sr1 counts that element's sites, in the structure's order.", "The formation energy is relative to bcc Ba, fcc Sr (ferromagnetic in r²SCAN, unlike the real metal; the moments lower that metal by about 8 meV per Sr atom) and hcp Zn.", "Our list of phases has no other structure of this formula, so none was compared."], "values": {"formation_energy_eV_per_atom": -0.158, "energy_above_hull_meV_per_atom": 42, "cohesive_energy_eV_per_atom": 1.81, "band_gap_eV": 0.0, "states_at_fermi_level_per_eV_per_atom": 0.65, "unenhanced_sommerfeld_coefficient_mJ_per_K2_per_mol_of_atoms": 1.53, "density_g_per_cm3": 4.45, "volume_Å3_per_atom": 30.09, "magnetic_order": "none", "dimensions_of_bonding": 3, "is_polar": false, "nearest_neighbours_Å": {"Sr–Zn": 3.34, "Ba–Zn": 3.43}, "neighbours": {"Ba": "8 Zn (4 at 3.43 and 4 at 3.45 Å) and 6 Sr (2 at 3.90 and 4 at 3.93 Å)", "Sr1": "8 Zn (4 at 3.36 and 4 at 3.41 Å), 2 Ba at 3.90 Å and 4 Sr at 3.92 Å", "Sr2": "8 Zn (2 at 3.37, 4 at 3.42 and 2 at 3.44 Å), 4 Sr (2 at 3.90 and 2 at 3.91 Å) and 2 Ba at 3.93 Å", "Sr3": "8 Zn (4 at 3.34 and 4 at 3.37 Å) and 6 Sr (2 at 3.90, 2 at 3.92 and 2 at 3.94 Å)", "Zn1": "6 Sr (2 at 3.34, 2 at 3.36 and 2 at 3.44 Å) and 2 Ba at 3.43 Å", "Zn2": "7 Sr at 3.34 to 3.42 Å and 1 Ba at 3.45 Å"}, "shortest_distances_of_other_pairs_Å": {"Zn–Zn": 3.77}, "lowest_mixture_of_other_formulas": [{"formula": "SrZn", "space_group": "Pnma", "share_of_atoms": 0.75, "formation_energy_eV_per_atom": -0.201, "structure_is_from": "the Materials Project"}, {"formula": "Ba2Zn", "space_group": "I4/mmm", "share_of_atoms": 0.125, "formation_energy_eV_per_atom": -0.149, "structure_is_from": "the Materials Project"}, {"formula": "SrZn2", "space_group": "Imma", "share_of_atoms": 0.125, "formation_energy_eV_per_atom": -0.246, "structure_is_from": "the Materials Project"}], "energy_above_that_mixture_meV_per_atom": 42}, "structure": {"cell": {"a": 5.556, "b": 16.651, "c": 7.806}, "sites": [["Ba", "2a", 0, 0, 0], ["Sr", "2d", 0, 0, 0.5], ["Sr", "4i", 0, 0.3327, 0], ["Sr", "4j", 0, 0.3341, 0.5], ["Zn", "4l", 0, 0.5, 0.2586], ["Zn", "8n", 0, 0.1694, 0.2548]], "relaxed_in": "r²SCAN", "before_relaxation": {"source": "a calculated one from the Alexandria database", "space_group": "Cmmm", "cell": {"a": 5.585, "b": 16.731, "c": 7.877}, "sites": [["Ba", "2a", 0, 0, 0], ["Sr", "2d", 0, 0, 0.5], ["Sr", "4i", 0, 0.3323, 0], ["Sr", "4j", 0, 0.3341, 0.5], ["Zn", "4l", 0, 0.5, 0.2583], ["Zn", "8n", 0, 0.1691, 0.2548]]}}, "notes_on_the_results": {"notes": ["The relaxed crystal is itself among the listed phases, one from Alexandria.", "No lower state came from starting with parallel or opposed spins."]}, "run_times": {"relaxation_and_ground_state": ["The learned potential PET-MAD, first guess at the structure, which DFT may not use (12 atoms): 13 s on 4 vCPUs (AMD EPYC).", "r²SCAN single point, 2 runs (12 atoms): 15 s (120 k-points, light settings) and 20 s (24 k-points, spin-polarised) on 4 vCPUs (AMD EPYC).", "r²SCAN single point, 10 runs: from 9 s to 20 s (both of those: 12 atoms, 120 k-points, spin-polarised, light settings) on 16 vCPUs (AMD EPYC), summing to 2.2 min.", "r²SCAN relaxation, 2 runs (12 atoms, 4 steps): 11 s (120 k-points) and 17 s (270 k-points) on 16 vCPUs (AMD EPYC).", "r²SCAN single point with band energies (12 atoms, 144 k-points, bands at 116 k-points): 18 s on 16 vCPUs (AMD EPYC).", "Together these used 51 vCPU-minutes."]}}